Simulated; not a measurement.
{"series": "GaN with n La on cation sites, in a cell of 48 formula units, as a film at 0% strain", "what_changes": "the number n", "about": "These values are gathered from the members' own records, and the series may have further members that aren't given here. A pair of members is compared in the methods that have both. The methods disagree on it if two put it in opposite orders, each by more than any stated margin, and it's otherwise too close to tell if one is within that margin. Signs are counted likewise. A percentage is null where the mean size is within the margin. Agreement between methods doesn't show that they're right.", "quantities": [{"quantity": "the wurtzite phase's gap, in eV", "methods_and_checks": ["DFT, from structures that the learned potential PET-MAD proposed. Each semilocal functional has its own relaxations, and any other method is a single point on those of r²SCAN+rVV10. A film is a bulk cell, strained from its own composition's stress-free wurtzite phase. The gap counts a defect's level. The nearest checks against measurements follow. The HSE06 gap, against AlScN, AlBN, AlYN and ZnMgO films: 12% off on 13 values (mark 10%); the changes are 39% off; 7 of 8 go the right way. This missed our marks."], "members": [{"member": "n = 0 (Ga48N48)", "r²SCAN+rVV10": 2.37, "r²SCAN": 2.36, "PBEsol": 1.89, "LDA": 2.13, "HSE06": 3.26, "G₀W₀@r²SCAN": 3.6}, {"member": "n = 4 (Ga44La4N48)", "r²SCAN+rVV10": 1.88, "r²SCAN": 1.88, "PBEsol": 1.43, "LDA": 1.61, "HSE06": 2.8}, {"member": "n = 8 (Ga40La8N48)", "r²SCAN+rVV10": 1.66, "r²SCAN": 1.66, "PBEsol": 1.24, "LDA": 1.38, "HSE06": 2.53}, {"member": "n = 16 (Ga32La16N48)", "r²SCAN+rVV10": 1.5, "r²SCAN": 1.52, "PBEsol": 1.12, "LDA": 1.2, "HSE06": 2.29}], "agreement": {"margin": 0.03, "all methods": {"on_each_member's_sign": {"agree": 4, "disagree": 0}, "on_each_pair's_order": {"agree": 6, "disagree": 0}}, "r²SCAN against r²SCAN+rVV10": {"on_each_member's_sign": {"agree": 4, "disagree": 0}, "on_each_pair's_order": {"agree": 6, "disagree": 0}, "mean_difference": 0.0025, "mean_absolute_difference_as_percent_of_the_mean_size": 0.4, "mean_absolute_difference_in_changes_between_members_as_percent_of_their_mean_size": 3.2}, "PBEsol against r²SCAN+rVV10": {"on_each_member's_sign": {"agree": 4, "disagree": 0}, "on_each_pair's_order": {"agree": 6, "disagree": 0}, "mean_difference": -0.432, "mean_absolute_difference_as_percent_of_the_mean_size": 23.3, "mean_absolute_difference_in_changes_between_members_as_percent_of_their_mean_size": 11.7}, "LDA against r²SCAN+rVV10": {"on_each_member's_sign": {"agree": 4, "disagree": 0}, "on_each_pair's_order": {"agree": 6, "disagree": 0}, "mean_difference": -0.273, "mean_absolute_difference_as_percent_of_the_mean_size": 14.7, "mean_absolute_difference_in_changes_between_members_as_percent_of_their_mean_size": 6.7}, "HSE06 against r²SCAN+rVV10": {"on_each_member's_sign": {"agree": 4, "disagree": 0}, "on_each_pair's_order": {"agree": 6, "disagree": 0}, "mean_difference": 0.867, "mean_absolute_difference_as_percent_of_the_mean_size": 46.8, "mean_absolute_difference_in_changes_between_members_as_percent_of_their_mean_size": 14.5}}}, {"quantity": "the barrier to uniform reversal by the layered hexagonal structure, in meV per formula unit", "methods_and_checks": ["DFT, from structures that the learned potential PET-MAD proposed. Each semilocal functional has its own relaxations, and any other method is a single point on those of r²SCAN+rVV10. A film is a bulk cell, strained from its own composition's stress-free wurtzite phase. A barrier is its top over the starting state, so it leaves out the larger climb from any lower structure on the way. Barriers have no measured values. The nearest checks against measurements follow, for r²SCAN+rVV10. The steepest slope of a uniform reversal's energy against its polarisation, in stress-free cells, against alloy films' coercive fields: 4.0 times as large on 9 values (mark 50%). This missed our marks. In clamped AlScN it's 6 times. Films switch by nuclei and moving walls. That slope's relative changes, against those of coercive fields: the changes are 39% off; 12 of 14 go the right way. This met our marks."], "members": [{"member": "n = 0 (Ga48N48)", "r²SCAN+rVV10": 586.3, "r²SCAN": 577.3, "PBEsol": 559.0, "LDA": 587.4, "HSE06": 584.1, "RPA@r²SCAN": 597.7}, {"member": "n = 4 (Ga44La4N48)", "r²SCAN+rVV10": 507.8, "r²SCAN": 492.7, "PBEsol": 480.2, "LDA": 506.9, "HSE06": 501.0}, {"member": "n = 8 (Ga40La8N48)", "r²SCAN+rVV10": 448.9, "r²SCAN": 434.6, "PBEsol": 423.4, "LDA": 446.8, "HSE06": 444.4}, {"member": "n = 16 (Ga32La16N48)", "note": "No value, as the reversed state had 1 of its 24 columns turn back."}], "agreement": {"margin": 2.0, "all methods": {"on_each_member's_sign": {"agree": 3, "disagree": 0}, "on_each_pair's_order": {"agree": 3, "disagree": 0}}, "r²SCAN against r²SCAN+rVV10": {"on_each_member's_sign": {"agree": 3, "disagree": 0}, "on_each_pair's_order": {"agree": 3, "disagree": 0}, "mean_difference": -12.8, "mean_absolute_difference_as_percent_of_the_mean_size": 2.5, "mean_absolute_difference_in_changes_between_members_as_percent_of_their_mean_size": 4.4}, "PBEsol against r²SCAN+rVV10": {"on_each_member's_sign": {"agree": 3, "disagree": 0}, "on_each_pair's_order": {"agree": 3, "disagree": 0}, "mean_difference": -26.8, "mean_absolute_difference_as_percent_of_the_mean_size": 5.2, "mean_absolute_difference_in_changes_between_members_as_percent_of_their_mean_size": 1.5}, "LDA against r²SCAN+rVV10": {"on_each_member's_sign": {"agree": 3, "disagree": 0}, "on_each_pair's_order": {"agree": 3, "disagree": 0}, "mean_difference": -0.633, "mean_absolute_difference_as_percent_of_the_mean_size": 0.3, "mean_absolute_difference_in_changes_between_members_as_percent_of_their_mean_size": 2.3}, "HSE06 against r²SCAN+rVV10": {"on_each_member's_sign": {"agree": 3, "disagree": 0}, "on_each_pair's_order": {"agree": 3, "disagree": 0}, "mean_difference": -4.5, "mean_absolute_difference_as_percent_of_the_mean_size": 0.9, "mean_absolute_difference_in_changes_between_members_as_percent_of_their_mean_size": 3.3}}}, {"quantity": "the barrier on the lowest free path found, in meV per formula unit", "methods_and_checks": ["DFT, from structures that the learned potential PET-MAD proposed. Each semilocal functional has its own relaxations, and any other method is a single point on those of r²SCAN+rVV10. A film is a bulk cell, strained from its own composition's stress-free wurtzite phase. A barrier is its top over the starting state, so it leaves out the larger climb from any lower structure on the way. On a free path the rows of atoms needn't reverse in step, so its barrier depends on the cell's size. The main method is r²SCAN+rVV10. The other methods have only the saddle that is highest in the main one. Barriers have no measured values. The nearest checks against measurements follow, for r²SCAN+rVV10. The steepest slope of a uniform reversal's energy against its polarisation, in stress-free cells, against alloy films' coercive fields: 4.0 times as large on 9 values (mark 50%). This missed our marks. In clamped AlScN it's 6 times. Films switch by nuclei and moving walls. That slope's relative changes, against those of coercive fields: the changes are 39% off; 12 of 14 go the right way. This met our marks."], "members": [{"member": "n = 0 (Ga48N48)", "r²SCAN+rVV10": 128.0, "r²SCAN": 121.4, "PBEsol": 120.1, "LDA": 128.4, "HSE06": 119.5}, {"member": "n = 4 (Ga44La4N48)", "r²SCAN+rVV10": 88.3, "r²SCAN": 82.0, "PBEsol": 82.8, "LDA": 89.0, "HSE06": 79.6}, {"member": "n = 8 (Ga40La8N48)", "r²SCAN+rVV10": 70.0, "r²SCAN": 61.6, "PBEsol": 64.3, "LDA": 71.2, "HSE06": 57.7}, {"member": "n = 16 (Ga32La16N48)", "note": "No value, for a reason that its own record gives."}], "agreement": {"margin": 2.0, "all methods": {"on_each_member's_sign": {"agree": 3, "disagree": 0}, "on_each_pair's_order": {"agree": 3, "disagree": 0}}, "r²SCAN against r²SCAN+rVV10": {"on_each_member's_sign": {"agree": 3, "disagree": 0}, "on_each_pair's_order": {"agree": 3, "disagree": 0}, "mean_difference": -7.1, "mean_absolute_difference_as_percent_of_the_mean_size": 7.4, "mean_absolute_difference_in_changes_between_members_as_percent_of_their_mean_size": 3.6}, "PBEsol against r²SCAN+rVV10": {"on_each_member's_sign": {"agree": 3, "disagree": 0}, "on_each_pair's_order": {"agree": 3, "disagree": 0}, "mean_difference": -6.37, "mean_absolute_difference_as_percent_of_the_mean_size": 6.7, "mean_absolute_difference_in_changes_between_members_as_percent_of_their_mean_size": 4.1}, "LDA against r²SCAN+rVV10": {"on_each_member's_sign": {"agree": 3, "disagree": 0}, "on_each_pair's_order": {"agree": 3, "disagree": 0}, "mean_difference": 0.767, "mean_absolute_difference_as_percent_of_the_mean_size": 0.8, "mean_absolute_difference_in_changes_between_members_as_percent_of_their_mean_size": 1.4}, "HSE06 against r²SCAN+rVV10": {"on_each_member's_sign": {"agree": 3, "disagree": 0}, "on_each_pair's_order": {"agree": 3, "disagree": 0}, "mean_difference": -9.83, "mean_absolute_difference_as_percent_of_the_mean_size": 10.3, "mean_absolute_difference_in_changes_between_members_as_percent_of_their_mean_size": 6.6}}}, {"quantity": "the polarisation that reverses by the layered hexagonal structure, in μC/cm²", "methods_and_checks": ["DFT, from structures that the learned potential PET-MAD proposed. Each semilocal functional has its own relaxations, and any other method is a single point on those of r²SCAN+rVV10. A film is a bulk cell, strained from its own composition's stress-free wurtzite phase. The nearest checks against measurements follow, for r²SCAN+rVV10. The polarisation, against the remanent one of AlScN, AlBN, AlYN, AlGdN, GaScN and ZnMgO films: 7% off on 15 values (mark 10%); the changes are 37% off; 6 of 6 go the right way. This met our marks."], "members": [{"member": "n = 0 (Ga48N48)", "r²SCAN+rVV10": 134.2, "r²SCAN": 133.6, "PBEsol": 133.6, "LDA": 136.6}, {"member": "n = 4 (Ga44La4N48)", "r²SCAN+rVV10": 126.5, "r²SCAN": 125.8, "PBEsol": 126.0, "LDA": 128.6}, {"member": "n = 8 (Ga40La8N48)", "r²SCAN+rVV10": 120.3, "r²SCAN": 119.6, "PBEsol": 119.8, "LDA": 122.2}, {"member": "n = 16 (Ga32La16N48)", "note": "No value, as the reversed state had 1 of its 24 columns turn back."}], "agreement": {"margin": 0.3, "all methods": {"on_each_member's_sign": {"agree": 3, "disagree": 0}, "on_each_pair's_order": {"agree": 3, "disagree": 0}}, "r²SCAN against r²SCAN+rVV10": {"on_each_member's_sign": {"agree": 3, "disagree": 0}, "on_each_pair's_order": {"agree": 3, "disagree": 0}, "mean_difference": -0.667, "mean_absolute_difference_as_percent_of_the_mean_size": 0.5, "mean_absolute_difference_in_changes_between_members_as_percent_of_their_mean_size": 0.7}, "PBEsol against r²SCAN+rVV10": {"on_each_member's_sign": {"agree": 3, "disagree": 0}, "on_each_pair's_order": {"agree": 3, "disagree": 0}, "mean_difference": -0.533, "mean_absolute_difference_as_percent_of_the_mean_size": 0.4, "mean_absolute_difference_in_changes_between_members_as_percent_of_their_mean_size": 0.7}, "LDA against r²SCAN+rVV10": {"on_each_member's_sign": {"agree": 3, "disagree": 0}, "on_each_pair's_order": {"agree": 3, "disagree": 0}, "mean_difference": 2.13, "mean_absolute_difference_as_percent_of_the_mean_size": 1.7, "mean_absolute_difference_in_changes_between_members_as_percent_of_their_mean_size": 3.6}}}]}